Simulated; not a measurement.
{"formula": "C3H3InO6", "space_group": "P6_3", "property": "point defect", "of": {"defect": "Eu on In's site"}, "method": {"name": "r²SCAN+rVV10 supercell at one k-point, searched from several starting structures in PBEsol, corrected for its size, and set against HSE06's band edges", "program": "VASP 6.6.1, with our DFT code for the band edges and the permittivity, and pydefect 0.10.1 for the correction", "known_error": "Levels of a 4f shell weren't checked against measurement, but in r²SCAN Eu's lay 1.1 and 2.9 eV nearer the valence band, in two crystals, than an empirical model of spectra puts them; formation energies were 0.5 eV off for Schottky and Frenkel pairs, nearly all in halides, and a like calculation of neutral oxygen vacancies was 0.8 eV off."}, "notes": ["Charges from +2 to −4 were calculated, in a supercell of 156 atoms whose images lie 12.5 Å apart. There, at one mean-value k-point, away from Γ, VASP relaxed 25 defect structures with PBEsol, and then, with r²SCAN+rVV10, the best at each charge that the defect held. A relaxation stops, often at its first step in the second functional, once it is predicted to gain under 4 meV more in the first or 8 meV in the second, and that gain is counted. One that runs out of steps may have up to 50 meV left. The size correction (after Kumagai and Oba) uses a static permittivity of 4.6 to 5.0 by axis.", "Each charge's spin was set by Hund's rule. An electron that might trap itself beside it wasn't sought. Only the nearest neighbours are listed, so longer bonds may be left out.", "The remaining notes are on the crystal's structure and ground state.", "The gap in r²SCAN+rVV10 is typically 20 to 30% too narrow, by our tests."], "caution": "Some of these results are doubtful; see the notes after them.", "structure": {"cell": {"a": 12.521, "c": 6.734}, "sites": [["In", "6c", 0.0199, 0.3458, 0], ["H", "6c", -0.0148, 0.1419, 0.6744], ["H", "6c", 0.2039, 0.6971, 0.788], ["H", "6c", 0.2197, 0.5382, 0.268], ["C", "6c", 0.0802, 0.2182, 0.6601], ["C", "6c", 0.1251, 0.6066, 0.8239], ["C", "6c", 0.2243, 0.7639, 0.2827], ["O", "6c", 0.0196, 0.5775, 0.7601], ["O", "6c", 0.0477, 0.8485, 0.5531], ["O", "6c", 0.1124, 0.3187, 0.7478], ["O", "6c", 0.1469, 0.5374, 0.9313], ["O", "6c", 0.1555, 0.6815, 0.4043], ["O", "6c", 0.1736, 0.3647, 0.1812]], "relaxed_in": "r²SCAN+rVV10", "starting_structure": "a measured one from the Crystallography Open Database"}, "values": {"stable_charges": null, "transition_levels": null, "formation_energy_with_fermi_level_at_valence_band_top_eV": null, "formation_energy_with_fermi_level_in_mid_gap_eV": null}, "ground_state": {"method": "r²SCAN+rVV10", "program": "our DFT code", "energy_above_hull_meV_per_atom": 130, "magnetic_order": "none"}, "notes_on_the_results": {"notes": ["The band edges are HSE06's, by our DFT code, 6.8 eV apart. Aligned by the mean electrostatic potential, HSE06's valence-band top lies 0.78 eV below r²SCAN+rVV10's, and its conduction-band bottom 0.57 eV above r²SCAN+rVV10's, whose gap is 5.46 eV with the supercell's settings. Unless it is said below, a deep level stays put while those edges move, so its depth changes by that edge's shift.", "The defect's levels aren't settled, since at a charge of −1 a run didn't finish or didn't settle, and at a charge of −3 and −4 the whole cell rearranged. Started from the same rearrangement, the perfect supercell gains nothing that matters in PBEsol, so the rearrangement is the defect's own, and reaches too far for this cell.", "The study goes on without counting those runs of the defect, so none of the numbers below is settled. That leaves no calculated state at a charge of −3 and −4, though one there may be stable. It may lie far lower, so any formation energy below may be far too high, and any charge beyond those that were calculated is a guess. As the Fermi level rises through the gap, the defect's charge goes from +1 to 0, then −1, then −2. (+1/0) lies 0.60 eV above the valence-band top and 6.20 eV below the conduction-band bottom. (0/−1) lies 4.07 eV above the valence-band top and 2.74 eV below the conduction-band bottom. (−1/−2) lies 6.06 eV above the valence-band top and 0.74 eV below the conduction-band bottom.", "At a charge of 0, with six unpaired electrons and 97% of the atoms' spin on one Eu, it has 6 O at 2.32 to 2.38 Å, where In had 6 O at 2.15 to 2.19 Å, and lies 0.3 Å off the site. At a charge of −1, with seven unpaired electrons and 97% of the atoms' spin on one Eu, it has 8 O at 2.45 to 2.97 Å, where In had 6 O at 2.15 to 2.19 Å, and lies 0.4 Å off the site. At a charge of +1, with five unpaired electrons and 85% of the atoms' spin on one Eu, it has 6 O at 2.28 to 2.37 Å, where In had 6 O at 2.15 to 2.19 Å, and lies 0.4 Å off the site. At a charge of −2, with eight unpaired electrons and 86% of the atoms' spin on one Eu, it has 8 O at 2.46 to 2.99 Å, where In had 6 O at 2.15 to 2.19 Å, and lies 0.5 Å off the site.", "Formation energy, not settled: 0.88 eV with the Fermi level in mid-gap (0.28 eV at the valence-band top and −2.59 eV at the conduction-band bottom), with chemical potentials, counted from the elements at 0 K, of −6.17 eV for Eu and −1.72 eV for In, in equilibrium with elemental C, solid CO₂ from the Materials Project, solid In(OH)₃ from the Materials Project, solid Eu₂(CO₃)₃ (structure by analogy) and solid InO(OH) from the Materials Project. By these energies the crystal can't form from H₂ and O₂ at 1000 K and 1 bar (−0.71 eV for H and −1.10 eV for O), so, of the growths that its competing phases allow, the one that needs the least of those gases is taken, whether or not it is the best. Where the energy is below zero, the defect would form until it had moved the Fermi level. These energies put the crystal 130 meV per atom above its competing phases of other formulas, so it is taken as level with them, which narrows the chemical potentials' range or fixes them.", "At a charge of −1 the defect can capture a hole from the valence-band top, which frees 4.07 eV. Its luminescence isn't settled, since its levels aren't, so these numbers are only for information. The atoms then move, by 2.8 amu^½ Å in mass-weighted distance, and give 0.80 eV to phonons, so the emission peaks at 3.26 eV. Of that relaxation, 0.29 eV is the correction for the cell's size, mostly for the ions' polarisation beyond it. The motion and its forces are only those within the cell. By the forces that set off that motion, the phonons' mean energy is 73 meV, and so the Huang–Rhys factor is 11. That makes the band 0.57 eV wide at half its height in the cold, and 0.60 eV at 300 K. The two states' parabolas cross 3.3 eV up, which is the classical barrier to capture without light. Any error in HSE06's gap passes into these energies.", "At a charge of −1, −3 and −4 at least one starting structure didn't settle, or rearranged the whole cell, and is left out. Where Eu has a partly filled d or f shell, its levels are less sure, since r²SCAN misplaces such a shell. Spin–orbit coupling is left out, though it is strong in the f shell of Eu.", "These further numbers aren't settled. States at a charge of −3 and −4 aren't counted, since the whole cell rearranged. If they are counted, then by r²SCAN+rVV10's own states, at +1, 0, −1, −2, −3 and −4, (−1/−3) lies 1.19 eV below the conduction-band bottom, and the uncounted state at a charge of −4 misses being stable by 0.02 eV."]}, "run_times": {"this_property": ["Our DFT code, r²SCAN single point, 2 runs (78 atoms): 17 s (16 k-points) and 25 s (54 k-points) on 16 vCPUs.", "Our DFT code, r²SCAN single point with band energies, 3 runs (78 atoms): from 13 s (16 k-points, bands at 3 k-points) to 29 s (16 k-points, bands at 28 k-points) on 16 vCPUs (AMD EPYC), summing to 61 s.", "Our DFT code, HSE06 single point (78 atoms, 12 k-points): 3.9 min on 32 vCPUs (Intel Xeon).", "Our DFT code, r²SCAN DFPT Γ-point phonons, permittivity and Born charges with their ground state (78 atoms, 16 k-points, further k-points of its own for the field's response): 7.1 min on 16 vCPUs (AMD EPYC).", "pydefect, finite-size charge corrections, 28 runs: 2 to 4 s each on 4 vCPUs, summing to 62 s.", "Its runs, timed or not, include those on the perfect crystal, and any on an element, but not those behind its hull of competing phases."]}}